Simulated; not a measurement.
{"formula": "Na2SO4", "space_group": "Fddd", "property": "the electronic permittivity and Born charges in a chosen functional, on the same structure", "method": {"name": "the electrons' response, starting from the crystal as relaxed in r²SCAN", "program": "our DFT code", "settings": {"functional": "r2scan"}, "run_in": "r²SCAN", "as_run": ["Our DFT code calculated the response to a field by perturbation theory in r²SCAN, on the structure from r²SCAN."], "by_quantity": ["birefringence: r²SCAN, on the structure from r²SCAN, of the electrons alone, at long wavelengths; in size", "electronic permittivity: r²SCAN, on the structure from r²SCAN", "refractive index: r²SCAN, on the structure from r²SCAN, of the electrons alone, at long wavelengths"], "in_general": "Perturbation theory in the chosen functional, with no U, gives the electrons' response to a uniform field, with local fields and exchange and correlation. The structure and magnetic order stay the ground state's, so a difference between functionals is the electrons' alone. Against about 20 crystals' measurements, the mean permittivity in PBEsol was typically 10% high, in r²SCAN 4% high and in HSE06 2% off, more at narrow gaps. Our DFT code, or in a repeat VASP, gives the permittivity and the Born charges, and our own scripts impose the crystal's symmetry and the charges' sum rule, and take square roots for the indices."}, "notes": ["Our DFT code calculated the response to a field by perturbation theory in r²SCAN, on the structure from r²SCAN."], "values": {"electronic_permittivity_in_r²SCAN": 2.19, "refractive_index_in_r²SCAN": 1.48, "birefringence_in_r²SCAN": 0.015}, "structure": {"origin_choice": 2, "cell": {"a": 5.856, "b": 9.732, "c": 12.267}, "sites": [["Na", "16f", 0.125, 0.44, 0.125], ["S", "8a", 0.125, 0.125, 0.125], ["O", "32h", 0.0213, 0.285, 0.4433]], "relaxed_in": "r²SCAN", "starting_structure": "a measured one from the Crystallography Open Database"}, "notes_on_the_results": {"notes": ["Electronic permittivity ε∞, with the ions held: 2.17 along a, 2.21 along b and 2.19 along c, with a mean of 2.19. Well below the gap and above the vibrations, the mean gives a refractive index of 1.480, and the birefringence is 0.015.", "Born charges in e, as means over directions: Na +1.10, S +3.19, O −1.35 (principal values −2.08, −1.03 and −0.94)."]}, "run_times": {"this_calculation": ["Our DFT code, r²SCAN single point (14 atoms, 63 k-points): 3 s on 4 vCPUs (AMD EPYC).", "Our DFT code, r²SCAN DFPT permittivity and Born charges with their ground state (14 atoms, 63 k-points): 32 s on 16 vCPUs (AMD EPYC).", "Together these used 8.7 vCPU-minutes."]}}